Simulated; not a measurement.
{"material": "amorphous SiO₂/largely crystalline HfO₂ with an oxide layer of 75% Ce and 25% Ac", "family": "dipole layers between amorphous silica and largely crystalline hafnia", "design": {"dopant": "Ac", "codopant": "Ce", "share": 75}, "added_cations_1e14_per_cm2": {"Ac": 1.81, "Ce": 5.44}, "method": "Learned potentials made this structure. NEP89 quenched the two films, and PET-MAD relaxed them, and then, with every mass set to 25 u, melted the middle of the stack at 5000 K, held it at 3200 K for 4.5 ps, cooled it to 1400 K in 9 ps and then to 100 K, and relaxed it. r²SCAN at 500 eV (PAW, Γ point, dipole correction) then relaxed it for up to 12 steps, towards 0.12 eV/Å. Atoms tagged 0 stayed where the potentials put them, and those tagged 2 moved as one body. The undoped stacks' and crystalline oxides' values were calculated beforehand in the DFT code, with the same PAW files. A threshold shift is the vacuum step of a blank, which is the same stack with a layer of HfO₂, less this stack's.", "check_against_measurements": "This method missed its check: for six elements, differences between mean shifts were 0.32 V off, where 0.25 was allowed and predicting no change gives 0.44. That supports a large change's direction, and not its size. The other quantities are unchecked. No measured shift was compared for Ac. No measured shift was compared for Ce.", "limits": "There is no silicon channel, gate metal or fixed charge, and the layer was put at the interface by hand. The potentials have no explicit long-range electrostatics. PET-MAD's energies favour large dipoles more than r²SCAN's do, so it probably exaggerates differences between layers. The slab's free faces can set its gap. The melt's height is fixed by an assumed volume for each oxide, which the added thickness mostly repeats.", "note": "This is one small glass. Its step scatters from glass to glass by 0.6 to 1.2 V, depending on the layer, so only the mean of many is a prediction. A state's shares are as the DFT code divides it among the atoms, and another division would give other shares.", "zero_of_the_shifts": "The blank only adds HfO₂ to HfO₂, which should shift nothing, yet its vacuum step lies 0.26 ± 0.05 V from that of the stack with no layer, for an unknown cause. So the zero of these shifts is unsure by about that much, and those from the blank were mostly more negative than the measured ones.", "threshold_shift_of_all_cells_V": {"mean": -0.595, "standard_error": 0.069, "cells": 121, "mean_from_the_stack_with_no_layer": -0.328}, "r2SCAN": {"vacuum_step_hafnia_less_silica_eV": 0.842, "slab_gap_eV": 1.255, "highest_filled_state_shares": {"O": 0.79, "Si": 0.0, "Hf": 0.02, "Ce": 0.18, "Ac": 0.0}, "lowest_empty_state_shares": {"O": 0.04, "Si": 0.0, "Hf": 0.0, "Ce": 0.96, "Ac": 0.0}, "threshold_shift_V": -2.132, "largest_force_left_eV_per_angstrom": 0.368, "dopants": {"Ac": {"effective_coordination_number": 6.17, "oxygen_bond_angstrom": 2.541, "share_of_its_oxygens_on_Si": 0.57, "share_of_its_oxygens_on_Hf": 0.43}, "Ce": {"effective_coordination_number": 5.02, "oxygen_bond_angstrom": 2.236, "share_of_its_oxygens_on_Si": 0.48, "share_of_its_oxygens_on_Hf": 0.48}}, "Si_O_Si_bridges": 40, "oxygens_on_one_Si": 15, "O_O_bonds": 0}, "structure_from_the_learned_potentials": {"cell_angstrom": [10.5, 10.5, 30.0], "elements": "O Si O Si O O O Si Si Si Si O O O O O O O Si O O O O O O O O Si Si O O O Si Si Si Si O O O O O Si O Si Si O O Si O O O Si Si Si O O Si O O O O O O O O O O Si Si O O Si O O O Hf Hf O O O O Hf Hf O O Hf O O O Hf Hf O Hf O O O O O O Hf Hf Hf O Hf Hf O O O O O O O O O Hf Hf Hf O O O O Hf Hf O O O Hf O O Hf O Hf Hf O Hf O O O O Hf O O O O O O Ce O O O Ac Ce O O O Ce O Ce O Ce O O O O Ce Ac O", "tags": "00011100100010000111001100100010110000110000111000011111110011111011111012211122112222122111112111222211121111111112222122222211112121212212222211111111111111111111111", "positions_angstrom": [[5.39, 8.342, 5.988], [2.246, 3.444, 6.072], [2.34, 6.485, 8.056], [3.806, 7.802, 11.314], [8.95, 5.46, 10.682], [6.438, 9.716, 12.915], [1.194, 2.421, 5.354], [0.856, 8.887, 6.57], [7.701, 4.561, 10.234], [4.861, 2.137, 6.686], [2.404, 6.354, 6.427], [0.125, 1.775, 7.679], [9.54, 9.654, 10.692], [1.341, 10.381, 6.133], [5.27, 7.155, 8.304], [6.27, 3.005, 6.698], [5.158, 4.375, 8.547], [3.828, 3.857, 10.517], [4.642, 2.345, 13.247], [1.916, 7.038, 16.858], [3.773, 2.955, 5.779], [7.704, 4.504, 8.582], [10.018, 1.627, 11.481], [3.202, 8.552, 15.197], [3.962, 6.274, 6.058], [1.108, 8.76, 8.168], [2.602, 8.014, 10.182], [6.443, 4.4, 7.551], [5.823, 9.786, 6.602], [7.312, 9.922, 6.013], [7.189, 0.216, 10.498], [1.628, 7.661, 5.832], [4.805, 4.812, 11.479], [8.824, 2.562, 12.115], [0.986, 2.712, 8.659], [5.941, 8.342, 9.159], [6.418, 5.698, 6.559], [5.719, 9.681, 8.23], [4.782, 3.939, 12.824], [0.743, 8.437, 15.001], [4.353, 1.982, 8.238], [0.433, 1.247, 6.176], [5.031, 0.62, 6.128], [8.786, 10.09, 6.565], [10.208, 0.063, 11.885], [5.088, 8.476, 10.503], [5.372, 1.473, 11.957], [1.553, 7.498, 9.069], [9.752, 8.802, 6.302], [9.444, 0.815, 5.714], [1.853, 4.984, 5.737], [1.993, 7.41, 15.253], [0.034, 5.173, 10.41], [6.73, 0.522, 12.068], [5.288, 2.157, 14.672], [9.401, 3.621, 13.159], [8.988, 10.241, 14.917], [4.084, 6.247, 11.635], [0.121, 3.906, 9.306], [8.699, 10.322, 8.181], [7.536, 8.326, 9.449], [6.289, 5.077, 10.871], [0.654, 4.091, 16.27], [0.406, 6.602, 9.704], [2.188, 2.164, 9.624], [2.088, 3.343, 7.671], [1.913, 6.018, 14.409], [8.27, 9.789, 9.688], [3.867, 3.326, 9.02], [7.992, 3.101, 10.818], [0.92, 4.838, 11.69], [5.295, 6.881, 6.702], [3.326, 0.505, 19.925], [7.825, 0.519, 24.642], [7.497, 9.269, 22.828], [7.288, 5.815, 20.22], [2.027, 5.038, 17.552], [8.986, 4.763, 20.33], [10.266, 0.524, 24.591], [4.968, 9.275, 22.632], [0.08, 2.037, 18.961], [2.134, 2.244, 19.93], [1.134, 4.019, 23.117], [2.574, 4.018, 24.644], [5.015, 7.523, 24.59], [8.971, 5.769, 24.217], [0.99, 3.794, 20.984], [7.825, 4.019, 24.646], [2.248, 2.269, 22.829], [9.414, 2.017, 20.518], [5.68, 5.662, 17.202], [9.028, 2.515, 16.795], [3.979, 5.602, 20.628], [6.07, 0.369, 20.962], [2.575, 0.518, 24.643], [2.146, 0.543, 16.448], [5.696, 7.315, 16.172], [8.867, 0.044, 20.404], [7.497, 2.27, 22.83], [3.719, 5.768, 24.218], [3.72, 9.267, 24.217], [6.384, 4.02, 23.118], [3.678, 7.609, 20.734], [0.305, 5.665, 20.359], [7.424, 9.221, 19.698], [2.247, 9.269, 22.829], [3.768, 3.397, 20.401], [6.644, 7.597, 20.99], [2.311, 5.545, 19.522], [5.285, 5.812, 19.218], [1.266, 10.272, 12.006], [5.394, 2.024, 18.305], [7.645, 2.386, 19.808], [2.139, 2.941, 18.047], [5.66, 2.309, 20.224], [1.134, 0.519, 23.118], [8.971, 2.269, 24.219], [10.266, 4.024, 24.587], [10.22, 2.276, 22.633], [7.552, 6.051, 18.269], [7.826, 7.519, 24.643], [1.135, 7.519, 23.115], [8.97, 9.269, 24.218], [2.575, 7.517, 24.641], [10.219, 9.278, 22.632], [10.218, 5.778, 22.632], [4.38, 9.462, 20.683], [0.893, 0.657, 21.008], [8.462, 8.722, 15.156], [0.052, 9.26, 20.375], [2.247, 5.768, 22.829], [0.557, 2.02, 16.784], [6.384, 7.519, 23.117], [0.757, 9.179, 18.54], [6.384, 0.518, 23.117], [7.98, 9.251, 17.83], [7.497, 5.768, 22.831], [10.266, 7.524, 24.588], [0.901, 7.51, 21.046], [3.72, 2.268, 24.219], [4.97, 2.275, 22.635], [5.015, 4.023, 24.59], [5.016, 0.52, 24.589], [4.968, 5.778, 22.634], [9.708, 10.314, 13.422], [9.031, 7.921, 19.863], [1.693, 10.436, 14.489], [7.617, 0.558, 15.174], [3.153, 1.722, 13.034], [9.276, 6.34, 16.106], [3.331, 9.282, 17.562], [6.196, 9.041, 15.076], [7.781, 1.525, 12.768], [5.263, 10.322, 16.346], [0.077, 5.739, 18.38], [8.953, 4.6, 17.206], [5.411, 9.118, 19.071], [9.712, 8.079, 17.159], [3.858, 5.025, 16.891], [6.466, 1.884, 16.504], [3.52, 8.863, 12.436], [6.773, 4.146, 16.52], [0.955, 2.11, 14.678], [10.164, 0.155, 15.952], [0.919, 4.142, 13.833], [3.273, 0.339, 11.013], [6.215, 4.23, 21.021]]}, "structure_after_r2SCAN": {"cell_angstrom": [10.5, 10.5, 30.0], "elements": "O Si O Si O O O Si Si Si Si O O O O O O O Si O O O O O O O O Si Si O O O Si Si Si Si O O O O O Si O Si Si O O Si O O O Si Si Si O O Si O O O O O O O O O O Si Si O O Si O O O Hf Hf O O O O Hf Hf O O Hf O O O Hf Hf O Hf O O O O O O Hf Hf Hf O Hf Hf O O O O O O O O O Hf Hf Hf O O O O Hf Hf O O O Hf O O Hf O Hf Hf O Hf O O O O Hf O O O O O O Ce O O O Ac Ce O O O Ce O Ce O Ce O O O O Ce Ac O", "tags": "00011100100010000111001100100010110000110000111000011111110011111011111012211122112222122111112111222211121111111112222122222211112121212212222211111111111111111111111", "positions_angstrom": [[5.39, 8.342, 5.988], [2.246, 3.444, 6.072], [2.34, 6.485, 8.056], [3.828, 7.798, 11.31], [8.986, 5.455, 10.685], [6.428, 9.488, 12.766], [1.194, 2.421, 5.354], [0.856, 8.887, 6.57], [7.747, 4.549, 10.246], [4.861, 2.137, 6.686], [2.404, 6.354, 6.427], [0.125, 1.775, 7.679], [9.628, 9.532, 10.525], [1.341, 10.381, 6.133], [5.27, 7.155, 8.304], [6.27, 3.005, 6.698], [5.158, 4.375, 8.547], [3.869, 3.935, 10.509], [4.645, 2.324, 13.02], [2.066, 6.161, 16.501], [3.773, 2.955, 5.779], [7.704, 4.504, 8.582], [9.944, 1.482, 11.504], [3.39, 7.659, 14.828], [3.962, 6.274, 6.058], [1.108, 8.76, 8.168], [2.652, 7.992, 10.148], [6.443, 4.4, 7.551], [5.823, 9.786, 6.602], [7.312, 9.922, 6.013], [7.261, 0.158, 10.486], [1.628, 7.661, 5.832], [4.901, 4.84, 11.454], [8.78, 2.425, 12.202], [0.986, 2.712, 8.659], [5.941, 8.342, 9.159], [6.418, 5.698, 6.559], [5.719, 9.681, 8.23], [5.092, 3.888, 12.73], [0.933, 7.527, 14.555], [4.353, 1.982, 8.238], [0.433, 1.247, 6.176], [5.031, 0.62, 6.128], [8.786, 10.09, 6.565], [10.242, -0.101, 11.773], [5.085, 8.502, 10.494], [5.355, 1.316, 11.828], [1.553, 7.498, 9.069], [9.752, 8.802, 6.302], [9.444, 0.815, 5.714], [1.853, 4.984, 5.737], [2.195, 6.528, 14.906], [0.066, 5.135, 10.446], [6.712, 0.358, 12.049], [5.058, 1.786, 14.434], [9.465, 3.326, 13.317], [9.079, 9.567, 14.688], [4.174, 6.271, 11.682], [0.121, 3.906, 9.306], [8.699, 10.322, 8.181], [7.536, 8.283, 9.391], [6.341, 5.166, 10.789], [0.994, 3.233, 15.777], [0.464, 6.579, 9.762], [2.226, 2.234, 9.622], [2.088, 3.343, 7.671], [2.283, 5.142, 14.071], [8.297, 9.724, 9.654], [3.857, 3.339, 9.034], [7.994, 3.11, 10.931], [0.943, 4.629, 11.65], [5.295, 6.881, 6.702], [3.689, -0.412, 19.544], [8.124, -0.524, 24.251], [7.795, 8.226, 22.438], [7.528, 4.742, 19.807], [2.254, 4.136, 17.193], [9.221, 3.718, 20.04], [10.564, -0.519, 24.2], [5.267, 8.232, 22.241], [0.337, 0.949, 18.581], [2.376, 1.246, 19.559], [1.433, 2.976, 22.726], [2.873, 2.975, 24.253], [5.314, 6.48, 24.2], [9.269, 4.726, 23.826], [1.229, 2.752, 20.579], [8.123, 2.976, 24.255], [2.546, 1.226, 22.438], [9.639, 1.066, 20.12], [5.905, 4.909, 16.866], [9.324, 1.779, 16.449], [4.204, 4.6, 20.278], [6.36, -0.676, 20.581], [2.874, -0.525, 24.252], [2.302, -0.376, 16.147], [5.775, 6.675, 16.021], [9.154, -0.93, 20.106], [7.796, 1.227, 22.439], [4.018, 4.725, 23.827], [4.019, 8.224, 23.826], [6.683, 2.977, 22.728], [3.954, 6.617, 20.375], [0.535, 4.622, 19.95], [7.685, 8.284, 19.348], [2.546, 8.226, 22.438], [3.974, 2.421, 20.094], [7.026, 6.552, 20.586], [2.546, 4.581, 19.165], [5.533, 4.794, 18.878], [1.312, 10.181, 11.779], [5.53, 1.346, 17.975], [7.849, 1.317, 19.43], [2.324, 2.064, 17.688], [5.874, 1.304, 19.908], [1.432, -0.524, 22.727], [9.269, 1.226, 23.828], [10.564, 2.981, 24.197], [10.518, 1.233, 22.242], [7.808, 5.048, 17.87], [8.124, 6.476, 24.252], [1.433, 6.476, 22.724], [9.269, 8.226, 23.827], [2.873, 6.474, 24.25], [10.517, 8.235, 22.241], [10.517, 4.735, 22.241], [4.64, 8.473, 20.326], [1.245, -0.374, 20.626], [8.543, 8.04, 14.706], [0.333, 8.279, 20.035], [2.546, 4.724, 22.438], [0.79, 1.163, 16.467], [6.683, 6.476, 22.726], [1.078, 8.268, 18.199], [6.682, -0.525, 22.726], [8.156, 8.449, 17.454], [7.796, 4.725, 22.44], [10.564, 6.481, 24.197], [1.123, 6.477, 20.647], [4.018, 1.225, 23.828], [5.268, 1.232, 22.244], [5.313, 2.98, 24.199], [5.314, -0.522, 24.198], [5.267, 4.735, 22.243], [9.699, 9.86, 13.189], [9.346, 7.053, 19.295], [1.839, 9.52, 14.2], [7.738, -0.122, 15.043], [3.1, 2.112, 12.585], [9.566, 5.725, 15.648], [3.554, 8.316, 17.24], [6.352, 8.36, 14.808], [7.697, 1.394, 12.816], [5.314, 9.668, 15.968], [0.274, 4.641, 17.977], [9.188, 3.852, 16.409], [5.676, 8.11, 18.729], [9.958, 7.385, 16.852], [4.106, 4.203, 16.562], [6.395, 1.264, 16.119], [3.485, 8.868, 12.417], [6.923, 3.443, 15.94], [1.13, 1.153, 14.324], [10.304, -0.75, 15.734], [1.256, 3.308, 13.493], [3.291, 0.329, 10.81], [6.47, 3.17, 20.644]]}, "run_times": ["melt and quench of 2 cells with the learned potential PET-MAD, 64 runs (167 atoms): 2,176 to 5,663 s each on 4 vCPUs (AMD EPYC, Intel Xeon).", "r²SCAN relaxation, 126 runs (167 atoms): 623 to 8,731 s each on 16 vCPUs (AMD EPYC, Intel Xeon).", "HSE06 single point, 4 runs (167 atoms): 1,169 to 1,828 s each on 16 vCPUs (AMD EPYC, Intel Xeon).", "r²SCAN relaxation, with no result as it passed its time limit: 21,604 s on 16 vCPUs (Intel Xeon)."]}